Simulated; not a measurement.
{"formula": "KAsO3", "space_group": "P-1", "property": "infrared spectrum", "method": {"name": "r²SCAN, from the harmonic vibrations at Γ and the Born charges", "program": "dft", "known_error": "In our tests of r²SCAN on 200 measured infrared and Raman lines of 41 crystals, half of the frequencies were within 1.6% and nine in ten within 7%, soft ones worst, but no intensity was compared with a measurement."}, "notes": ["By symmetry, the optical modes are 45Ag, seen in Raman spectra alone; and 42Au, seen in infrared spectra alone.", "Only a few kinds of bond are examined in naming a mode's motion, so it may also stretch others.", "The lines are at their harmonic, transverse frequencies. Stability away from Γ wasn't calculated. Intensities are areas, averaged over directions and for a mole of the formula as it's written. A relative one has the largest as 100, and is null where symmetry forbids the line. Only the main shares of the kinetic energy are given.", "The remaining notes are on the crystal's structure and ground state.", "The gap in r²SCAN is typically 20 to 30% too narrow, by our tests."], "caution": "Some of these results are doubtful; see the notes after them.", "structure": {"cell": {"a": 7.573, "b": 7.58, "c": 10.319, "alpha": 85.38, "beta": 68.82, "gamma": 73.02}, "sites": [["K", "2i", 0.0897, 0.3977, 0.1609], ["K", "2i", 0.2451, 0.2617, 0.4985], ["K", "2i", 0.2703, 0.949, 0.837], ["As", "2i", 0.1687, 0.8604, 0.2059], ["As", "2i", 0.2698, 0.7631, 0.4765], ["As", "2i", 0.4751, 0.4794, 0.7983], ["O", "2i", 0.0013, 0.7493, 0.2433], ["O", "2i", 0.1143, 0.6407, 0.5442], ["O", "2i", 0.1445, 0.0416, 0.1091], ["O", "2i", 0.1922, 0.9268, 0.3588], ["O", "2i", 0.2409, 0.5401, 0.8941], ["O", "2i", 0.3327, 0.8797, 0.5708], ["O", "2i", 0.4099, 0.7139, 0.122], ["O", "2i", 0.403, 0.3653, 0.2376], ["O", "2i", 0.4987, 0.6267, 0.3581]], "relaxed_in": "r²SCAN", "starting_structure": "a measured one from the Crystallography Open Database"}, "values": {"infrared_active_lines": 42, "strongest_line_cm-1": 771, "its_intensity_km_per_mol": 296, "total_intensity_km_per_mol": 1703, "highest_polar_longitudinal_frequency_cm-1": 992, "lines": [{"frequency_cm-1": 36, "symmetry": "Ag", "relative_intensity": null, "raman_active": true, "kinetic_energy": "As 51%, O 32%, K 17%", "motion": "shifts As₃O₉ groups"}, {"frequency_cm-1": 43, "symmetry": "Au", "relative_intensity": 0, "raman_active": false, "kinetic_energy": "K 51%, O 27%, As 22%"}, {"frequency_cm-1": 44, "symmetry": "Ag", "relative_intensity": null, "raman_active": true, "kinetic_energy": "K 38%, As 36%, O 26%"}, {"frequency_cm-1": 46, "symmetry": "Ag", "relative_intensity": null, "raman_active": true, "kinetic_energy": "As 38%, K 34%, O 29%"}, {"frequency_cm-1": 50, "symmetry": "Au", "relative_intensity": 2, "raman_active": false, "kinetic_energy": "K 56%, O 26%, As 18%"}, {"frequency_cm-1": 53, "symmetry": "Ag", "relative_intensity": null, "raman_active": true, "kinetic_energy": "As 43%, O 32%, K 26%", "motion": "shifts As₃O₉ groups"}, {"frequency_cm-1": 60, "symmetry": "Ag", "relative_intensity": null, "raman_active": true, "kinetic_energy": "As 36%, K 33%, O 32%"}, {"frequency_cm-1": 63, "symmetry": "Au", "relative_intensity": 0, "raman_active": false, "kinetic_energy": "As 39%, O 32%, K 30%", "motion": "turns As₃O₉ groups"}, {"frequency_cm-1": 70, "symmetry": "Ag", "relative_intensity": null, "raman_active": true, "kinetic_energy": "K 52%, O 25%, As 23%"}, {"frequency_cm-1": 76, "symmetry": "Au", "relative_intensity": 2, "raman_active": false, "kinetic_energy": "K 35%, O 35%, As 30%", "motion": "turns As₃O₉ groups"}, {"frequency_cm-1": 85, "symmetry": "Ag", "relative_intensity": null, "raman_active": true, "kinetic_energy": "K 43%, O 35%, As 22%"}, {"frequency_cm-1": 93, "symmetry": "Ag", "relative_intensity": null, "raman_active": true, "kinetic_energy": "K 47%, O 38%"}, {"frequency_cm-1": 94, "symmetry": "Au", "relative_intensity": 3, "raman_active": false, "kinetic_energy": "K 72%, O 18%"}, {"frequency_cm-1": 99, "symmetry": "Ag", "relative_intensity": null, "raman_active": true, "kinetic_energy": "K 67%, O 19%"}, {"frequency_cm-1": 105, "symmetry": "Au", "relative_intensity": 2, "raman_active": false, "kinetic_energy": "K 52%, O 32%, As 16%"}, {"frequency_cm-1": 107, "symmetry": "Au", "relative_intensity": 2, "raman_active": false, "kinetic_energy": "O 60%, K 26%", "motion": "bends As₃O₉ groups"}, {"frequency_cm-1": 115, "symmetry": "Au", "relative_intensity": 5, "raman_active": false, "kinetic_energy": "K 55%, O 34%"}, {"frequency_cm-1": 115, "symmetry": "Ag", "relative_intensity": null, "raman_active": true, "kinetic_energy": "K 62%, As 21%, O 17%"}, {"frequency_cm-1": 120, "symmetry": "Ag", "relative_intensity": null, "raman_active": true, "kinetic_energy": "O 54%, As 26%, K 20%"}, {"frequency_cm-1": 123, "symmetry": "Au", "relative_intensity": 9, "raman_active": false, "kinetic_energy": "K 72%"}, {"frequency_cm-1": 130, "symmetry": "Au", "relative_intensity": 3, "raman_active": false, "kinetic_energy": "O 45%, K 42%"}, {"frequency_cm-1": 130, "symmetry": "Ag", "relative_intensity": null, "raman_active": true, "kinetic_energy": "K 63%, O 31%"}, {"frequency_cm-1": 137, "symmetry": "Ag", "relative_intensity": null, "raman_active": true, "kinetic_energy": "K 59%, O 36%"}, {"frequency_cm-1": 140, "symmetry": "Au", "relative_intensity": 2, "raman_active": false, "kinetic_energy": "K 49%, O 47%"}, {"frequency_cm-1": 145, "symmetry": "Ag", "relative_intensity": null, "raman_active": true, "kinetic_energy": "K 56%, O 38%"}, {"frequency_cm-1": 148, "symmetry": "Au", "relative_intensity": 4, "raman_active": false, "kinetic_energy": "K 70%, O 20%"}, {"frequency_cm-1": 150, "symmetry": "Ag", "relative_intensity": null, "raman_active": true, "kinetic_energy": "K 57%, O 30%"}, {"frequency_cm-1": 156, "symmetry": "Au", "relative_intensity": 3, "raman_active": false, "kinetic_energy": "K 59%, O 22%, As 19%"}, {"frequency_cm-1": 157, "symmetry": "Ag", "relative_intensity": null, "raman_active": true, "kinetic_energy": "K 70%, As 18%"}, {"frequency_cm-1": 167, "symmetry": "Au", "relative_intensity": 0, "raman_active": false, "kinetic_energy": "K 60%, O 31%"}, {"frequency_cm-1": 170, "symmetry": "Ag", "relative_intensity": null, "raman_active": true, "kinetic_energy": "K 61%, O 36%"}, {"frequency_cm-1": 173, "symmetry": "Ag", "relative_intensity": null, "raman_active": true, "kinetic_energy": "K 63%, O 33%"}, {"frequency_cm-1": 179, "symmetry": "Au", "relative_intensity": 12, "raman_active": false, "kinetic_energy": "K 64%, O 30%"}, {"frequency_cm-1": 200, "symmetry": "Ag", "relative_intensity": null, "raman_active": true, "kinetic_energy": "O 68%, As 30%", "motion": "bends As₃O₉ groups"}, {"frequency_cm-1": 202, "symmetry": "Au", "relative_intensity": 0, "raman_active": false, "kinetic_energy": "O 63%, As 33%", "motion": "bends As₃O₉ groups"}, {"frequency_cm-1": 203, "symmetry": "Ag", "relative_intensity": null, "raman_active": true, "kinetic_energy": "O 65%, As 32%", "motion": "bends As₃O₉ groups"}, {"frequency_cm-1": 204, "symmetry": "Au", "relative_intensity": 1, "raman_active": false, "kinetic_energy": "O 62%, As 30%", "motion": "bends As₃O₉ groups"}, {"frequency_cm-1": 225, "symmetry": "Au", "relative_intensity": 0, "raman_active": false, "kinetic_energy": "O 95%", "motion": "bends As₃O₉ groups"}, {"frequency_cm-1": 232, "symmetry": "Ag", "relative_intensity": null, "raman_active": true, "kinetic_energy": "O 84%", "motion": "bends As₃O₉ groups"}, {"frequency_cm-1": 237, "symmetry": "Ag", "relative_intensity": null, "raman_active": true, "kinetic_energy": "O 94%", "motion": "bends As₃O₉ groups"}, {"frequency_cm-1": 250, "symmetry": "Au", "relative_intensity": 6, "raman_active": false, "kinetic_energy": "O 72%, As 26%", "motion": "bends As₃O₉ groups"}, {"frequency_cm-1": 250, "symmetry": "Au", "relative_intensity": 4, "raman_active": false, "kinetic_energy": "O 89%", "motion": "bends As₃O₉ groups"}, {"frequency_cm-1": 253, "symmetry": "Ag", "relative_intensity": null, "raman_active": true, "kinetic_energy": "O 69%, As 27%", "motion": "bends As₃O₉ groups"}, {"frequency_cm-1": 255, "symmetry": "Ag", "relative_intensity": null, "raman_active": true, "kinetic_energy": "O 82%", "motion": "bends As₃O₉ groups"}, {"frequency_cm-1": 258, "symmetry": "Au", "relative_intensity": 2, "raman_active": false, "kinetic_energy": "O 68%, As 26%", "motion": "bends As₃O₉ groups"}, {"frequency_cm-1": 261, "symmetry": "Au", "relative_intensity": 0, "raman_active": false, "kinetic_energy": "O 74%, As 22%", "motion": "bends As₃O₉ groups"}, {"frequency_cm-1": 262, "symmetry": "Ag", "relative_intensity": null, "raman_active": true, "kinetic_energy": "O 75%, As 21%", "motion": "bends As₃O₉ groups"}, {"frequency_cm-1": 272, "symmetry": "Ag", "relative_intensity": null, "raman_active": true, "kinetic_energy": "O 66%, As 30%", "motion": "bends As₃O₉ groups"}, {"frequency_cm-1": 273, "symmetry": "Au", "relative_intensity": 12, "raman_active": false, "kinetic_energy": "O 82%", "motion": "bends As₃O₉ groups"}, {"frequency_cm-1": 293, "symmetry": "Ag", "relative_intensity": null, "raman_active": true, "kinetic_energy": "O 73%, As 25%", "motion": "bends As₃O₉ groups"}, {"frequency_cm-1": 300, "symmetry": "Au", "relative_intensity": 2, "raman_active": false, "kinetic_energy": "O 71%, As 29%", "motion": "bends As₃O₉ groups"}, {"frequency_cm-1": 329, "symmetry": "Ag", "relative_intensity": null, "raman_active": true, "kinetic_energy": "O 73%, As 27%", "motion": "bends As₃O₉ groups"}, {"frequency_cm-1": 336, "symmetry": "Au", "relative_intensity": 40, "raman_active": false, "kinetic_energy": "O 75%, As 24%", "motion": "bends As₃O₉ groups"}, {"frequency_cm-1": 341, "symmetry": "Au", "relative_intensity": 38, "raman_active": false, "kinetic_energy": "O 75%, As 23%", "motion": "bends As₃O₉ groups"}, {"frequency_cm-1": 343, "symmetry": "Ag", "relative_intensity": null, "raman_active": true, "kinetic_energy": "O 72%, As 26%", "motion": "bends As₃O₉ groups"}, {"frequency_cm-1": 354, "symmetry": "Au", "relative_intensity": 4, "raman_active": false, "kinetic_energy": "O 79%, As 20%", "motion": "bends As₃O₉ groups"}, {"frequency_cm-1": 365, "symmetry": "Au", "relative_intensity": 5, "raman_active": false, "kinetic_energy": "O 81%, As 19%", "motion": "bends As₃O₉ groups"}, {"frequency_cm-1": 367, "symmetry": "Ag", "relative_intensity": null, "raman_active": true, "kinetic_energy": "O 85%", "motion": "bends As₃O₉ groups"}, {"frequency_cm-1": 372, "symmetry": "Ag", "relative_intensity": null, "raman_active": true, "kinetic_energy": "O 86%", "motion": "bends As₃O₉ groups"}, {"frequency_cm-1": 374, "symmetry": "Au", "relative_intensity": 2, "raman_active": false, "kinetic_energy": "O 82%, As 18%", "motion": "bends As₃O₉ groups"}, {"frequency_cm-1": 378, "symmetry": "Ag", "relative_intensity": null, "raman_active": true, "kinetic_energy": "O 84%, As 16%", "motion": "bends As₃O₉ groups"}, {"frequency_cm-1": 410, "symmetry": "Au", "relative_intensity": 7, "raman_active": false, "kinetic_energy": "O 62%, As 38%", "motion": "bends As₃O₉ groups"}, {"frequency_cm-1": 412, "symmetry": "Ag", "relative_intensity": null, "raman_active": true, "kinetic_energy": "O 62%, As 38%", "motion": "bends As₃O₉ groups"}, {"frequency_cm-1": 534, "symmetry": "Au", "relative_intensity": 21, "raman_active": false, "kinetic_energy": "O 74%, As 26%", "motion": "stretches As–O"}, {"frequency_cm-1": 541, "symmetry": "Ag", "relative_intensity": null, "raman_active": true, "kinetic_energy": "O 91%", "motion": "stretches As–O symmetrically"}, {"frequency_cm-1": 546, "symmetry": "Au", "relative_intensity": 12, "raman_active": false, "kinetic_energy": "O 89%", "motion": "stretches As–O symmetrically"}, {"frequency_cm-1": 550, "symmetry": "Au", "relative_intensity": 22, "raman_active": false, "kinetic_energy": "O 72%, As 28%", "motion": "stretches As–O"}, {"frequency_cm-1": 557, "symmetry": "Ag", "relative_intensity": null, "raman_active": true, "kinetic_energy": "O 71%, As 29%", "motion": "stretches As–O"}, {"frequency_cm-1": 560, "symmetry": "Ag", "relative_intensity": null, "raman_active": true, "kinetic_energy": "O 72%, As 28%", "motion": "stretches As–O"}, {"frequency_cm-1": 675, "symmetry": "Au", "relative_intensity": 0, "raman_active": false, "kinetic_energy": "O 94%", "motion": "stretches As–O antisymmetrically"}, {"frequency_cm-1": 676, "symmetry": "Ag", "relative_intensity": null, "raman_active": true, "kinetic_energy": "O 94%", "motion": "stretches As–O antisymmetrically"}, {"frequency_cm-1": 765, "symmetry": "Au", "relative_intensity": 96, "raman_active": false, "kinetic_energy": "O 90%", "motion": "stretches As–O"}, {"frequency_cm-1": 768, "symmetry": "Ag", "relative_intensity": null, "raman_active": true, "kinetic_energy": "O 89%", "motion": "stretches As–O"}, {"frequency_cm-1": 771, "symmetry": "Ag", "relative_intensity": null, "raman_active": true, "kinetic_energy": "O 89%", "motion": "stretches As–O"}, {"frequency_cm-1": 771, "symmetry": "Au", "relative_intensity": 100, "raman_active": false, "kinetic_energy": "O 90%", "motion": "stretches As–O"}, {"frequency_cm-1": 894, "symmetry": "Ag", "relative_intensity": null, "raman_active": true, "kinetic_energy": "O 93%", "motion": "stretches As–O symmetrically"}, {"frequency_cm-1": 898, "symmetry": "Au", "relative_intensity": 13, "raman_active": false, "kinetic_energy": "O 92%", "motion": "stretches As–O symmetrically"}, {"frequency_cm-1": 898, "symmetry": "Ag", "relative_intensity": null, "raman_active": true, "kinetic_energy": "O 93%", "motion": "stretches As–O symmetrically"}, {"frequency_cm-1": 898, "symmetry": "Au", "relative_intensity": 14, "raman_active": false, "kinetic_energy": "O 93%", "motion": "stretches As–O symmetrically"}, {"frequency_cm-1": 918, "symmetry": "Au", "relative_intensity": 15, "raman_active": false, "kinetic_energy": "O 88%", "motion": "stretches As–O symmetrically"}, {"frequency_cm-1": 920, "symmetry": "Ag", "relative_intensity": null, "raman_active": true, "kinetic_energy": "O 88%", "motion": "stretches As–O symmetrically"}, {"frequency_cm-1": 946, "symmetry": "Au", "relative_intensity": 13, "raman_active": false, "kinetic_energy": "O 76%, As 24%", "motion": "stretches As–O antisymmetrically"}, {"frequency_cm-1": 947, "symmetry": "Ag", "relative_intensity": null, "raman_active": true, "kinetic_energy": "O 76%, As 24%", "motion": "stretches As–O antisymmetrically"}, {"frequency_cm-1": 952, "symmetry": "Au", "relative_intensity": 10, "raman_active": false, "kinetic_energy": "O 76%, As 24%", "motion": "stretches As–O antisymmetrically"}, {"frequency_cm-1": 956, "symmetry": "Ag", "relative_intensity": null, "raman_active": true, "kinetic_energy": "O 77%, As 23%", "motion": "stretches As–O antisymmetrically"}, {"frequency_cm-1": 957, "symmetry": "Au", "relative_intensity": 81, "raman_active": false, "kinetic_energy": "O 75%, As 25%", "motion": "stretches As–O antisymmetrically"}, {"frequency_cm-1": 961, "symmetry": "Ag", "relative_intensity": null, "raman_active": true, "kinetic_energy": "O 75%, As 25%", "motion": "stretches As–O antisymmetrically"}]}, "ground_state": {"method": "r²SCAN", "program": "dft", "energy_above_hull_meV_per_atom": 0, "magnetic_order": "none"}, "notes_on_the_results": {"notes": ["The second strongest line, at 765 cm⁻¹, is 96% as strong as the strongest, so a small error could make them change places.", "The Born charges, as means over directions and each element's atoms, are 1.22 for K, 2.98 for As and −1.40 for O. A line's dipole needn't follow from the mean Born charges, since their principal values run from 2.41 to 3.55 for As and from −2.69 to −0.81 for O."]}, "run_times": {"this_property": ["r²SCAN DFPT Γ-point phonons, permittivity and Born charges with their ground state (30 atoms, 18 k-points, further k-points of its own for the field's response): 1.7 min on 16 vCPUs (Intel Xeon)."]}}